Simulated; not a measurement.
{"formula": "SrAg(HF2)F4", "space_group": "P-1", "property": "electric field gradients and quadrupole couplings", "method": {"name": "r²SCAN", "program": "dft", "known_error": "In our tests on 74 crystals, 83 quadrupole couplings of various elements lay typically 10% from the measured ones, and within 25% four times in five, though small ones can be far off."}, "notes": ["The gradients are for atoms at rest. Vzz is the tensor's principal value of largest size. A coupling is the size of eQVzz/h, for the isotope's tabulated quadrupole moment Q (Stone, IAEA, INDC(NDS)-0833, 2021). A site's number counts its element's sites in the structure's order.", "Our tests had no ²H.", "The remaining notes are on the crystal's structure and ground state.", "In our tests on oxides and fluorides of Cu or Ag that is beyond divalent, the gap in r²SCAN was typically 45 to 65% narrower than HSE06's, which may itself be too wide."], "structure": {"cell": {"a": 4.282, "b": 4.971, "c": 6.055, "alpha": 83.41, "beta": 69.72, "gamma": 89.66}, "sites": [["Ag", "1a", 0, 0, 0], ["Sr", "1h", 0.5, 0.5, 0.5], ["H", "1b", 0, 0, 0.5], ["F", "2i", 0.0187, 0.784, 0.449], ["F", "2i", 0.2587, 0.3312, 0.936], ["F", "2i", 0.3691, 0.8788, 0.7498]], "relaxed_in": "r²SCAN", "starting_structure": "a calculated one from the Alexandria database"}, "values": {"sites": {"Ag": {"Vzz_1e21_V_per_m2": -19.2, "asymmetry": 0.27}, "Sr": {"Vzz_1e21_V_per_m2": -2.39, "asymmetry": 0.64, "isotope": "87Sr", "quadrupole_coupling_size_MHz": 17.6, "highest_NQR_line_MHz": 2.83}, "H": {"Vzz_1e21_V_per_m2": 0.74, "asymmetry": 0.08, "Vzz_axis": "towards a neighbouring F", "isotope": "2H", "quadrupole_coupling_size_MHz": 0.051, "highest_NQR_line_MHz": 0.039}, "F1": {"Vzz_1e21_V_per_m2": 10.4, "asymmetry": 0.12}, "F2": {"Vzz_1e21_V_per_m2": 21.9, "asymmetry": 0.14}, "F3": {"Vzz_1e21_V_per_m2": 21.1, "asymmetry": 0.05}}}, "ground_state": {"method": "r²SCAN", "program": "dft", "energy_above_hull_meV_per_atom": 12, "magnetic_order": "none"}, "notes_on_the_results": {"notes": ["The remaining notes are on the crystal's structure and ground state.", "The crystal's relaxation began in space group P1 with 9 atoms in the primitive cell, and ended within 0.03 Å of the higher symmetry of space group P-1."]}, "run_times": {"this_property": ["r²SCAN single point with electric field gradients (9 atoms, 360 k-points): 9 s on 16 vCPUs (Intel Xeon)."]}}